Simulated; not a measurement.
{"formula": "YNi3B", "space_group": "Imma", "property": "optical response and colour of a metal", "method": {"name": "r²SCAN", "program": "dft", "known_error": "In our tests on 21 metals, its reflectance near 633 nm missed the measured one by 4 percentage points in the median, but by 19 to 28 in copper, TiN and AuAl₂, and in an earlier test by 38 in VN."}, "notes": ["The spectrum is that of independent particles, without local fields or spin–orbit coupling. The free electrons' damping isn't calculated, but taken as 0.1 eV. The transitions between bands are smeared by 0.1 eV, and their lifetimes, which would smooth peaks and dips, are left out.", "A reflectance is a flat surface's at normal incidence, and the colour is that of its mirror reflection in daylight. They and ε are means over polarisations. The film is free-standing and has that mean ε, and the sunlight is AM1.5G. The sphere is far smaller than the wavelength, and a value for a range is a mean over photon energy.", "The lowest plasmon is taken as the first energy at which ε₁ rises through zero with an ε₂ under 2, or under 5 if that zero is sharp. The strongest peak of energy loss can lie far higher. Over 8 eV ε₁ often grazes zero, so the plasmon can be many eV wide, and another zero could have counted. Its energy hasn't been tested against measurement."], "values": {"unscreened_plasma_energy_of_free_electrons_eV": 2.51, "least_unscreened_plasma_energy_over_polarisations_eV": 2.03, "polarisation_of_plasmon_and_onset": "along b", "lowest_plasmon_eV": 9.63, "interband_onset_eV": null, "reflectance_percent": {"450 nm": 49, "550 nm": 59, "633 nm": 63, "650 nm": 63}, "permittivity_at_633_nm": {"ε1": -8.2, "ε2": 20}, "interband_ε2": {"0.5 eV": 59, "0.75 eV": 64, "1 eV": 51, "1.25 eV": 38, "1.5 eV": 30, "2 eV": 19, "3 eV": 10, "5 eV": 6.5}, "plasmonic_quality_−ε1/ε2_at_633_nm": 0.41, "colour_CIELAB": {"L*": 81, "a*": -1, "b*": 10, "C*": 10}, "sunlight_absorbed_by_an_opaque_piece_percent": 39, "daylight_through_a_10_nm_film_percent": 27, "width_of_hyperbolic_range_eV": 0.0, "absorption_of_a_small_sphere_in_water_um2_per_um3": {"400 to 700 nm": 20, "700 to 1350 nm": 4.2}, "mean_interband_ε2_from_800_to_2500_nm": 48}, "structure": {"cell": {"a": 4.819, "b": 6.921, "c": 8.085}, "sites": [["Y", "4e", 0, 0.25, 0.4341], ["Ni", "4a", 0, 0, 0], ["Ni", "8g", 0.25, 0.5687, 0.25], ["B", "4e", 0, 0.25, 0.8705]], "relaxed_in": "r²SCAN", "starting_structure": "a guess, made by putting other elements into another crystal's structure, and relaxing or resizing it with learned potentials"}, "ground_state": {"method": "r²SCAN", "program": "dft", "energy_above_hull_meV_per_atom": 30, "magnetic_order": "none"}, "notes_on_the_results": {"notes": ["The free electrons' plasma energy is 2.51 eV (2.0 along a, 3.0 along b and 2.4 along c). The plasmon is given for light polarised along b, where the crystal conducts best. That polarisation's ε₁ first rises through zero at 0.48 eV, but with an ε₂ of 75 that is too damped to count as a plasmon. The lowest zero that is sharp, or has little loss, is the plasmon at 9.63 eV.", "For light polarised along b, the ε₂ of the transitions between bands is already over 1 at 0.3 eV, the lowest energy that is looked at, so no onset is given. A clear window, in which it stays under 1 just above the plasmon, is looked for only where the plasmon lies under 5 eV.", "At 633 nm, depending on the polarisation, it reflects 64% along a, 65% along b and 59% along c, a contrast of 6 points.", "The absorption of a small sphere of it in water has no strong, clear peak between 0.5 and 5 eV, but rises to 72 μm² per μm³ by 5 eV. The sphere's plasmon needs ε₁ near −3.5 and a small ε₂.", "From 0.77 eV to 1.46 eV, ε₁ is negative for one polarisation and positive for another, and that is the widest of several such stretches. But to count as hyperbolic it has to be larger in size than ε₂ in both, and no such range is 0.05 eV wide. Within that stretch it comes nearest at 0.94 eV, where ε is 12 + 46i along a, −20 + 72i along b and 8.0 + 48i along c."]}, "run_times": {"this_property": ["r²SCAN single point with independent-particle optics (10 atoms, 500 k-points, 250-point k-mesh for the optics, 152 bands, k·p interpolation between the k-points): 1.9 min on 4 vCPUs (AMD EPYC)."]}}